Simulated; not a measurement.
{"title": "On MgF₂(110), one Mg atom takes 1 NH₃", "sort": "ligand addition", "process": "A model of a step in thermal atomic layer etching. Materials and reagents are varied systematically, so this pair needn't be a known or workable etch.", "surface": "MgF₂(110). The reacting atom is one of the top Mg atoms, chosen for its low coordination. It starts with 5 F as neighbours, of which no F is terminal.", "notation": "Each energy is that of its equation's right side less the left, so it's negative where energy is released. What isn't in square brackets is a gas.", "series": [{"series": "On fluorides and fluorinated surfaces, a metal atom takes 1 NH₃", "what_changes": "the surface", "here": "MgF₂(110)"}, {"series": "On the (110) face of a rutile difluoride, a metal atom takes 1 NH₃", "what_changes": "the compound", "here": "MgF₂"}, {"series": "On MgF₂(110), one Mg atom takes 1 of a neutral base", "what_changes": "the ligand", "here": "NH₃"}, {"series": "On MgF₂(110), one Mg atom takes one NH₃ after another", "what_changes": "their number", "here": 1}], "method": {"slab": "The slab was cut from the crystal, at r²SCAN+rVV10's lattice, as a stoichiometric and nonpolar one whose ending the learned potential PET-MAD chose. Both its sides were relaxed in r²SCAN+rVV10 before its lowest atoms were held. For this record DFT relaxed all but the 40 held atoms of the slab's 144 (Mg₄₈F₉₆), in a periodic cell of 13.02 by 13.78 Å at 62° (1.58 nm²) that is 30 Å high.", "dft": "Plane-wave PAW DFT in our DFT code, with a cutoff of 570 eV (around which the plane waves fade out), the Γ point alone, Gaussian smearing of 0.02 eV and a dipole correction. Each gas is one molecule in a box, at the same cutoff. Structures were converged on r²SCAN+rVV10's own forces, to 0.03 eV/Å unless a doubt says otherwise, by our optimiser, in which a learned potential only chooses the next point. Each energy is then a single point with a search for lower electronic states, magnetic ones included. The values in HSE06-D3(BJ), rev-vdW-DF2, RPBE and ωB97M-V are such single points on r²SCAN+rVV10's structures, and not those methods' own minima or saddles. RPBE has no dispersion term, so can put a state that dispersion binds, as it does a large adsorbed molecule, far too high.", "search": "Each changed surface was searched with the potential PET-MAD-S 1.6, learned from r²SCAN without spin, with D3(BJ) added, in 144 to 528 relaxations from random starts, short hot dynamics, ligands placed anew and hops of anions. Only forms in which every ligand is whole and bonded to the reacting atom, and no other metal atom has moved by over 1.6 Å, were counted. Those counts include a deeper search, from new starts and with more moves of anions, for the surface without its Mg atom and 2 F. The vacancy was also searched without the limit on moves. Molecules' shapes and spins were searched with the learned potential OrbMol-v2. DFT relaxed the lowest one or few of each, and its own lowest is given. A lower form may exist.", "crystal": "The bulk crystal is MgF₂ in the space group P4_2/mnm, relaxed in r²SCAN+rVV10, with a 5×5×7 mesh of k-points."}, "known_errors": ["This sort of step hasn't been checked against measurements on surfaces.", "A search with twice the effort and another seed led DFT to a form of one of the changed surfaces over 0.1 eV lower in 11 of 46 repeated cases (by up to 1.33 eV). Those repeats were made without any deeper search. On halides, slabs with 1.5 to 2.1 times the atoms changed 12 cases' energies by 0.076 eV on average (2.1% of their mean size), and by at most 0.22. VASP, on the same structures and where it found the same total moments, changed 26 cases' energies by 0.035 eV on average (1.3% of their mean size), and by at most 0.18. A finer k-mesh changed 24 cases' energies by 0.007 eV on average (0.2% of their mean size), and by at most 0.08.", "With two or more ligands on the atom, one search alone can miss a far lower form. ", "Molecules and crystals passed our check of the changes between like cases, against measured or tabulated enthalpies, which include the vibrations that these energies lack. r²SCAN+rVV10's mean errors, with their shares of the enthalpies' mean size, were 0.17 eV (5%) for 19 sublimations of halides, 0.10 eV (9%) for 13 gaseous dimers and adducts, 0.31 eV (33%) for 9 gas reactions that each exchange two to four F for Cl (half of it from InF₃ alone) and 0.33 eV (35%) for 4 reactions that form gaseous acetylacetonates. In the first two groups its values mostly lie above the enthalpies. On r²SCAN+rVV10's structures the four shares were 4, 8, 50 and 52% in HSE06-D3(BJ); 11, 10, 39 and 46% in rev-vdW-DF2; 43, 42, 41 and 53% in RPBE; 4, 5, 35 and 24% in ωB97M-V.", "Energies are electronic ones, extrapolated to no smearing, with no zero-point, thermal or entropy terms and no spin–orbit coupling. They hold for this slab and coverage, and the slab's size wasn't varied for this case.", "These are differences between minima. No barrier was calculated, nor any decomposition of the ligands, and each gas is the one written molecule, though some would condense or form larger ones."], "values": [{"quantity": "energy to take up the last ligand", "definition": "[the starting surface] + NH₃ → [the surface with 1 NH₃ on its Mg atom]", "eV": {"r²SCAN+rVV10": -1.41, "HSE06-D3(BJ)": -1.37, "rev-vdW-DF2": -1.29, "RPBE": -0.89, "ωB97M-V": -1.37}, "agreement": "The 4 methods with dispersion agree on the sign, and span 0.12 eV, or 9% of r²SCAN+rVV10's value. RPBE, without dispersion, has the same sign as r²SCAN+rVV10."}, {"quantity": "energy for the atom to leave with its ligands", "definition": "[the surface with 1 NH₃ on its Mg atom] → [the surface without its Mg atom and 2 F] + MgF₂(NH₃)", "eV": {"r²SCAN+rVV10": 6.34, "HSE06-D3(BJ)": 6.07, "rev-vdW-DF2": 5.54, "RPBE": 4.23, "ωB97M-V": 6.1}, "agreement": "The 4 methods with dispersion agree on the sign, and span 0.80 eV, or 13% of r²SCAN+rVV10's value. RPBE, without dispersion, has the same sign as r²SCAN+rVV10."}, {"quantity": "energy for the atom to leave as its plain halide", "definition": "[the starting surface] → [the surface without its Mg atom and 2 F] + MgF₂", "eV": {"r²SCAN+rVV10": 6.21, "HSE06-D3(BJ)": 5.95, "rev-vdW-DF2": 5.42, "RPBE": 4.37, "ωB97M-V": 5.95}, "agreement": "The 4 methods with dispersion agree on the sign, and span 0.79 eV, or 13% of r²SCAN+rVV10's value. RPBE, without dispersion, has the same sign as r²SCAN+rVV10."}, {"quantity": "energy of the whole removal from this site", "definition": "[the starting surface] + NH₃ → [the surface without its Mg atom and 2 F] + MgF₂(NH₃)", "eV": {"r²SCAN+rVV10": 4.93, "HSE06-D3(BJ)": 4.7, "rev-vdW-DF2": 4.25, "RPBE": 3.33, "ωB97M-V": 4.73}, "agreement": "The 4 methods with dispersion agree on the sign, and span 0.68 eV, or 14% of r²SCAN+rVV10's value. RPBE, without dispersion, has the same sign as r²SCAN+rVV10."}, {"quantity": "energy of the vacancy's healing", "definition": "[the surface without its Mg atom and 2 F] → [the surface without its Mg atom and 2 F, with its other metal atoms free to change sites]", "eV": {"HSE06-D3(BJ)": -0.99, "rev-vdW-DF2": -1.0, "RPBE": -0.99, "ωB97M-V": -1.03}}, {"quantity": "energy of the whole removal from the bulk crystal", "definition": "[one Mg atom's share of the bulk crystal] + NH₃ → MgF₂(NH₃)", "eV": {"r²SCAN+rVV10": 3.09, "HSE06-D3(BJ)": 2.99, "rev-vdW-DF2": 2.65, "RPBE": 2.0, "ωB97M-V": 2.95}, "agreement": "The 4 methods with dispersion agree on the sign, and span 0.44 eV, or 14% of r²SCAN+rVV10's value. RPBE, without dispersion, has the same sign as r²SCAN+rVV10."}], "notes": ["The energies of leaving and removal are to the vacancy at the atom's own site. Adding the energy of healing gives them once its neighbours have moved."], "states": {"about": "All of these are r²SCAN+rVV10's, unless a key names another method. An atom's number is its place in the cell, and a bonded neighbour is any atom within about 1.3 times the sum of the covalent radii. A slab's gap and edges are those of the whole thin slab at its k-points, surface states and underside included, so they aren't the material's own. Where a molecule has no bound empty level, its LUMO is a state of its box. The dipole is the whole cell's, and is positive where its positive end is on top. Numbers differ from state to state. Positions are those of the reacting atom, its ligands and their bonded neighbours, or of the atoms around a vacancy, with the vacuum along +z.", "each": [{"state": "the starting surface", "formula": "Mg₄₈F₉₆", "bonded_neighbours_Å": {"Mg47": "F111 1.91, F96 1.96, F128 1.96, F121 1.96, F118 1.96"}, "bonds_that_tie_it_to_the_surface_Å": {"Mg47": [1.91, 1.96, 1.96, 1.96, 1.96]}, "bader_charges_e": {"Mg47": 1.8}, "gap_eV": {"r²SCAN+rVV10": 6.8, "HSE06-D3(BJ)": 8.13}, "band_edges_from_the_vacuum_eV": {"r²SCAN+rVV10": {"highest_filled": -9.19, "lowest_empty": -2.39}, "HSE06-D3(BJ)": {"highest_filled": -10.33, "lowest_empty": -2.2}}, "dipole_e_Å": 0.01, "positions_Å": "Mg47 3.25 3.04 13.72; F96 2.03 4.55 13.90; F111 3.25 3.04 11.81; F118 4.48 1.52 13.90; F121 4.49 4.55 13.90; F128 2.03 1.52 13.91"}, {"state": "the surface with 1 NH₃ on its Mg atom", "formula": "Mg₄₈NH₃F₉₆", "bonded_neighbours_Å": {"Mg47": "F96 2.00, F128 2.00, F111 2.00, F121 2.01, F118 2.01, N145 2.15"}, "bonds_that_tie_it_to_the_surface_Å": {"Mg47": [2.0, 2.0, 2.0, 2.01, 2.01]}, "ligands'_bonds_to_metal_atoms_Å": ["NH₃: N145–Mg47 2.15"], "rise_from_its_starting_place_Å": 0.15, "bader_charges_e": {"Mg47": 1.79, "N145": -1.18, "sum over the ligands": 0.04}, "gap_eV": {"r²SCAN+rVV10": 6.78, "HSE06-D3(BJ)": 8.09}, "band_edges_from_the_vacuum_eV": {"r²SCAN+rVV10": {"highest_filled": -8.68, "lowest_empty": -1.9}, "HSE06-D3(BJ)": {"highest_filled": -9.82, "lowest_empty": -1.73}}, "dipole_e_Å": 0.45, "positions_Å": "Mg47 3.26 3.04 13.87; F96 2.02 4.60 13.87; F111 3.24 3.04 11.87; F118 4.51 1.46 13.79; F121 4.51 4.61 13.79; F128 2.02 1.47 13.87; N145 3.55 3.03 16.00; H146 4.56 3.05 16.13; H147 3.19 2.22 16.49; H148 3.16 3.83 16.49"}, {"state": "NH₃", "formula": "NH₃", "bader_charges_e": {"N1": -1.05}}, {"state": "the surface without its Mg atom and 2 F", "formula": "Mg₄₇F₉₄", "other_starts_relaxed_by_dft_lie_higher_by_eV": [0.09, 0.3], "bonded_neighbours_Å": {"F109": "Mg31 1.88, Mg29 1.89", "F94": "Mg47 1.87, Mg22 1.88", "F116": "Mg46 1.85, Mg34 1.88", "F125": "Mg20 1.86, Mg46 1.88", "Mg47": "F94 1.87, F131 1.89, F112 1.94, F97 2.03, F121 2.07", "Mg36": "F130 1.87, F131 1.88, F117 1.92, F119 2.04, F118 2.06", "Mg22": "F94 1.88, F127 1.89, F96 1.94, F126 1.98, F95 2.09", "Mg20": "F125 1.86, F133 1.90, F124 1.94, F126 1.99, F93 2.02"}, "gap_eV": {"r²SCAN+rVV10": 6.23, "HSE06-D3(BJ)": 7.53}, "dipole_e_Å": 0.28, "positions_Å": "Mg20 -0.02 1.34 13.72; Mg22 0.05 4.73 13.71; Mg36 6.48 4.38 13.76; Mg47 3.29 5.99 13.79; F94 1.91 4.73 13.98; F109 3.29 3.06 11.81; F116 4.62 1.34 13.96; F125 1.82 1.34 13.99"}, {"state": "MgF₂(NH₃)", "formula": "MgNH₃F₂", "bonded_neighbours_Å": {"Mg1": "F2 1.77, F3 1.77, N4 2.14"}, "bader_charges_e": {"Mg1": 1.76, "F2": -0.9, "F3": -0.9, "N4": -1.17}, "homo_lumo_gap_eV": {"r²SCAN+rVV10": 6.45, "HSE06-D3(BJ)": 7.28}, "positions_Å": "Mg1 8.52 9.06 8.01; F2 8.11 9.65 9.63; F3 9.22 9.31 6.41; N4 7.79 7.06 7.89; H5 6.84 6.95 8.23; H6 8.35 6.39 8.41; H7 7.80 6.76 6.92"}, {"state": "MgF₂", "formula": "MgF₂", "bonded_neighbours_Å": {"Mg1": "F3 1.74, F2 1.74"}, "bader_charges_e": {"Mg1": 1.78, "F3": -0.89}}, {"state": "the surface without its Mg atom and 2 F, with its other metal atoms free to change sites", "formula": "Mg₄₇F₉₄", "bonded_neighbours_Å": {"Mg22": "F95 1.91, F110 1.92, F120 1.97, F117 1.98, F127 1.99", "F110": "Mg22 1.92, Mg29 1.98, Mg31 1.99", "F117": "Mg46 1.95, Mg22 1.98, Mg34 2.05", "F95": "Mg22 1.91, Mg47 1.91", "F127": "Mg46 1.99, Mg22 1.99, Mg20 2.01", "F120": "Mg22 1.97, Mg47 1.97, Mg36 1.98", "Mg20": "F94 1.87, F133 1.90, F126 1.96, F93 2.01, F127 2.01", "Mg24": "F97 1.87, F128 1.90, F100 1.96, F99 2.01, F98 2.01"}, "gap_eV": {"r²SCAN+rVV10": 6.66, "HSE06-D3(BJ)": 7.96}, "dipole_e_Å": 0.46}]}, "run_times": ["r²SCAN+rVV10 relaxation in our DFT code, with the learned potential PET-MAD choosing the steps, 6 runs (141 to 148 atoms): 34 to 177 s each on 16 vCPUs (AMD EPYC, Intel Xeon).", "r²SCAN+rVV10 single point in our DFT code, with a search for lower electronic states, 6 runs (141 to 148 atoms): 56 to 203 s each on 16 vCPUs (AMD EPYC, Intel Xeon).", "search for low forms with the learned potential PET-MAD and D3(BJ), 5 runs (141 to 148 atoms): 1,081 to 3,923 s each on 16 vCPUs (AMD EPYC, Intel Xeon).", "search for low forms with the learned potential PET-MAD and D3(BJ) (144 atoms): 3,133 s on 32 vCPUs (AMD EPYC).", "rev-vdW-DF2 single point in our DFT code, with a search for lower electronic states, 4 runs (141 to 148 atoms): 37 to 94 s each on 16 vCPUs (AMD EPYC).", "RPBE single point in our DFT code, with a search for lower electronic states, 4 runs (141 to 148 atoms): 31 to 70 s each on 16 vCPUs (AMD EPYC, Intel Xeon 6975P-C).", "HSE06-D3(BJ) single point in our DFT code, with a search for lower electronic states, 2 runs (144 to 148 atoms): 17 to 22 s each on one H100.", "ωB97M-V single point in our DFT code, with a search for lower electronic states, 3 runs (141 to 144 atoms): 32 to 34 s each on one H200.", "ωB97M-V single point in our DFT code, with a search for lower electronic states (148 atoms): 43 s on one H100.", "search for a molecule's low forms with the learned potential OrbMol-v2, 3 runs (3 to 7 atoms): 17 to 19 s each on 8 vCPUs (AMD EPYC).", "r²SCAN+rVV10 relaxation of a molecule in our DFT code, with the learned potential OrbMol-v2 choosing the steps, 3 runs (3 to 7 atoms): 15 to 60 s each on 16 vCPUs (AMD EPYC, Intel Xeon).", "r²SCAN+rVV10 single point of a molecule in our DFT code, with a search for lower electronic states, 3 runs (3 to 7 atoms): 31 to 56 s each on 8 vCPUs (AMD EPYC).", "rev-vdW-DF2 single point of a molecule in our DFT code, with a search for lower electronic states, 3 runs (3 to 7 atoms): 17 to 43 s each on 8 vCPUs (AMD EPYC).", "RPBE single point of a molecule in our DFT code, with a search for lower electronic states, 3 runs (3 to 7 atoms): 12 to 15 s each on 8 vCPUs (AMD EPYC).", "HSE06-D3(BJ) single point of a molecule in our DFT code, with a search for lower electronic states, 3 runs (3 to 7 atoms): 21 to 50 s each on 8 vCPUs (AMD EPYC).", "ωB97M-V single point of a molecule in our DFT code, with a search for lower electronic states, 3 runs (3 to 7 atoms): 62 to 131 s each on 8 vCPUs (AMD EPYC).", "HSE06-D3(BJ) single point in our DFT code, with a search for lower electronic states, 2 runs (141 atoms): 14 to 17 s each on one H200.", "r²SCAN+rVV10 single point of the bulk crystal in our DFT code, with a search for lower electronic states (6 atoms): 4 s on 16 vCPUs (AMD EPYC).", "rev-vdW-DF2 single point of the bulk crystal in our DFT code, with a search for lower electronic states (6 atoms): 4 s on 16 vCPUs (AMD EPYC).", "RPBE single point of the bulk crystal in our DFT code, with a search for lower electronic states (6 atoms): 3 s on 16 vCPUs (AMD EPYC).", "HSE06-D3(BJ) single point of the bulk crystal in our DFT code, with a search for lower electronic states (6 atoms): 53 s on 16 vCPUs (AMD EPYC).", "ωB97M-V single point of the bulk crystal in our DFT code, with a search for lower electronic states (6 atoms): 18 s on one H200."]}